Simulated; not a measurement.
{"formula": "Yb5Pb3", "space_group": "P6_3/mcm", "property": "dilute substitutional solute", "of": {"solute": "La"}, "method": {"name": "r²SCAN supercell, relaxed in a fixed cell and corrected for its strain", "program": "dft", "known_error": "In pure non-magnetic metals, plain r²SCAN missed 22 measured heats of solution by 0.13 eV on average and up to 0.5, 32 changes of volume by 0.6 Å³ and up to 3.8, with transition metals' the worst, and 18 bindings with a vacancy by 0.07 eV and up to 0.2, and all three heats at saturation were 0.3 to 0.7 eV too high; no compound was checked; no magnet was checked in this functional."}, "notes": ["One atom of La took the place of one of Yb or Pb in a ferromagnetic supercell of 48 atoms that repeats every 11.4 Å, and the atoms were relaxed in the fixed cell. Each of three unlike sites was calculated.", "An element's sites are numbered in the order in which the structure lists them.", "The values leave out spin–orbit coupling.", "The remaining notes are on the crystal's structure and ground state.", "r²SCAN binds trivalent Yb too weakly, by about 0.6 eV for each Yb atom beyond its usual error, and divalent YbCl₂ by 0.4, in our tests against measurement. It also puts Yb's filled 4f levels too high, which narrows the gap of a compound of divalent Yb or closes it."], "caution": "The crystal's structure or ground state is in some doubt; see the notes after the results.", "structure": {"cell": {"a": 9.199, "c": 6.812}, "sites": [["Yb", "4d", "1/3", "2/3", 0], ["Yb", "6g", 0.2742, 0, 0.25], ["Pb", "6g", 0.6223, 0, 0.25]], "relaxed_in": "r²SCAN", "starting_structure": "a measured one from the Crystallography Open Database"}, "values": {"replaces": "Yb", "site": ["Yb", "6g", 0.2742, 0, 0.25], "heat_of_solution_from_its_element_eV": -0.82, "chemical_potential_of_the_replaced_atom_for_that_heat_from_its_element_eV": -0.55, "heat_of_solution_at_saturation_eV": 0.27, "change_of_volume_Å3_per_solute_atom": 9.1}, "ground_state": {"method": "r²SCAN", "program": "dft", "energy_above_hull_meV_per_atom": 0, "magnetic_order": "ferromagnetic", "kind_of_order_is_decided_in_this_method": false}, "notes_on_the_results": {"notes": ["Its heat of solution on Yb2 is −0.82 eV, counted from double hcp La (space group P6_3/mmc), so dissolving it gives off heat. That is for the growth of the host that favours the solute most, with a chemical potential, counted from the element at 0 K, of −0.55 eV for Yb, in equilibrium with solid Yb₅Pb₄ (structure by analogy). The heat would be −0.65 eV on Yb1 and 1.61 eV on Pb, in the growth that favours each. At saturation the heat on Yb2 is 0.27 eV, with chemical potentials, counted from the elements at 0 K, of −1.08 eV for La and −0.54 eV for Yb, in equilibrium with solid Yb₂Pb from the Materials Project and solid La₂Yb₃Pb₄ (structure by analogy). That heat depends on how stable solid La₂Yb₃Pb₄ really is, for which only a predicted structure was used. The higher the heat at saturation, the less dissolves.", "With the La on Yb2, relaxing moves the nearest atoms: 5 Pb by between 0.03 Å inwards and 0.08 Å outwards. The La ends 0.04 Å off the site, and as nearest neighbours has 5 Pb at 3.18 to 3.54 Å. By the cell's stress and the host's bulk modulus, each atom of La would swell the crystal by 9.1 Å³, or 29% of a mean atom's volume. The La has next to no moment. It changes the crystal's net moment by −0.33 μB.", "On Yb1 the La would change the volume by +11.0 Å³, has next to no moment, and has 6 Pb at 3.38 Å and 8 Yb at 3.45 to 3.83 Å. On Pb it would change the volume by +9.4 Å³, has a moment of 0.17 μB against the host's, and has 9 Yb at 3.38 to 3.93 Å and 2 Pb at 3.42 to 3.51 Å.", "No site between the atoms was calculated. Each cell was relaxed again after the La had been pushed 0.3 Å off its place, so that no symmetry could hold it. That gained no more than 0.02 eV. A lower form may still have been missed. Zero-point motion and the entropy of vibrations are left out.", "The remaining notes are on the crystal's structure and ground state.", "Learned potentials relaxed some other structures of this formula and put them higher, and DFT didn't calculate them, so one may still be lower.", "The magnetic order is undecided, since the lowest states are too close to rank with confidence. DFT often gives a metal weak moments that the real one lacks, so this one's may not be real.", "Spin–orbit coupling takes the ground state's density of states at the Fermi level from 2.32 to 5.83 per eV per atom. So large a change may come from a sharp peak, and is then unreliable."]}, "run_times": {"this_property": ["Choice of a supercell: 3 s on 16 vCPUs (Intel Xeon).", "r²SCAN single point, 6 runs (spin-polarised): from 79 s (16 atoms, 324 k-points) to 29 min (48 atoms, 108 k-points) on 16 vCPUs (Intel Xeon), summing to 70 min.", "r²SCAN relaxation in a fixed cell, 9 runs (48 atoms, 3×3×3 k-mesh, spin-polarised): from 4.4 min (4 steps) to 29 min (7 steps) on 16 vCPUs, summing to 2.0 h.", "Together these used 50 vCPU-hours.", "Its runs, timed or not, include those on the perfect crystal, but not any shared ones behind its elements' energies and its competing phases."]}}